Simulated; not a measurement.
{"material": "amorphous SiO₂/largely crystalline HfO₂ with an oxide layer of 50% Pr and 50% Zr", "family": "dipole layers between amorphous silica and largely crystalline hafnia", "design": {"dopant": "Zr", "codopant": "Pr", "share": 50}, "added_cations_1e14_per_cm2": {"Pr": 3.63, "Zr": 3.63}, "method": "Learned potentials made this structure. NEP89 quenched the two films, and PET-MAD relaxed them, and then, with every mass set to 25 u, melted the middle of the stack at 5000 K, held it at 3200 K for 4.5 ps, cooled it to 1400 K in 9 ps and then to 100 K, and relaxed it. r²SCAN in our DFT code at 500 eV (PAW, Γ point, dipole correction) then relaxed it for up to 12 steps, towards 0.12 eV/Å. Atoms tagged 0 stayed where the potentials put them, and those tagged 2 moved as one body. The undoped stacks' and crystalline oxides' values were calculated beforehand in our DFT code, with the same PAW files. A threshold shift is the vacuum step of a blank, which is the same stack with a layer of HfO₂, less this stack's. The learned potential is poor for open 4f shells, so it melted La in place of Pr, and only the DFT relaxation tells the two apart. There Pr is trivalent, with its 4f electrons held in the core, so their levels are left out of the gap.", "check_against_measurements": "This method missed its check: for six elements, differences between mean shifts were 0.32 V off, where 0.25 was allowed and predicting no change gives 0.44. That supports a large change's direction, and not its size. The other quantities are unchecked. No measured shift was compared for Pr. No measured shift was compared for Zr.", "limits": "There is no silicon channel, gate metal or fixed charge, and the layer was put at the interface by hand. The potentials have no explicit long-range electrostatics. PET-MAD's energies favour large dipoles more than r²SCAN's do, so it probably exaggerates differences between layers. The slab's free faces can set its gap. The melt's height is fixed by an assumed volume for each oxide, which the added thickness mostly repeats.", "note": "This is one small glass. Its step scatters from glass to glass by 0.6 to 1.2 V, depending on the layer, so only the mean of many is a prediction. A state's shares are as our DFT code divides it among the atoms, and another division would give other shares.", "caution": "Some of these results are doubtful; see the notes after them.", "zero_of_the_shifts": "The blank only adds HfO₂ to HfO₂, which should shift nothing, yet its vacuum step lies 0.26 ± 0.05 V from that of the stack with no layer, for an unknown cause. So the zero of these shifts is unsure by about that much, and those from the blank were mostly more negative than the measured ones.", "threshold_shift_of_all_cells_V": {"mean": -0.477, "standard_error": 0.066, "cells": 127, "mean_from_the_stack_with_no_layer": -0.214}, "r2SCAN": {"vacuum_step_hafnia_less_silica_eV": -1.901, "slab_gap_eV": 3.939, "highest_filled_state_shares": {"Si": 0.03, "O": 0.95, "Hf": 0.0, "Pr": 0.02, "Zr": 0.0}, "lowest_empty_state_shares": {"Si": 0.0, "O": 0.4, "Hf": 0.6, "Pr": 0.0, "Zr": 0.0}, "threshold_shift_V": 0.66, "largest_force_left_eV_per_angstrom": 0.118, "dopants": {"Pr": {"effective_coordination_number": 5.46, "oxygen_bond_angstrom": 2.378, "share_of_its_oxygens_on_Si": 0.73, "share_of_its_oxygens_on_Hf": 0.14}, "Zr": {"effective_coordination_number": 5.49, "oxygen_bond_angstrom": 2.099, "share_of_its_oxygens_on_Si": 0.53, "share_of_its_oxygens_on_Hf": 0.37}}, "Si_O_Si_bridges": 38, "oxygens_on_one_Si": 19, "O_O_bonds": 0}, "structure_from_the_learned_potentials": {"cell_angstrom": [10.5, 10.5, 29.0], "elements": "Si Si O O O O Si Si O Si Si Si O O Si O O O O O Si Si Si O Si Si O O Si Si O Si O O O O O Si Si O O O O O O O O O O O Si O Si O O O Si O O O Si O O O O O O O O Si Si O O O O O Hf Hf Hf O O O Hf O O O O O Hf O Hf O Hf O O O O Hf O O Hf O Hf Hf Hf O O Hf Hf O Hf O O O O O Hf O O O O O Hf Hf Hf O Hf O Hf O O O O O O Hf O O O O O Hf O Hf O Pr Pr O O Pr Zr O Zr Zr O O O Pr O O O O O O O Zr", "tags": "1110111010001000001010101001111100010000111001100100101001011110011001011121111112121222212121211222122211121122221211122121211222111122222211211111111111111111111111", "positions_angstrom": [[2.842, 2.435, 14.346], [8.382, 0.856, 9.312], [1.862, 5.914, 9.818], [2.651, 1.291, 7.328], [3.592, 8.918, 11.29], [4.991, 10.251, 13.094], [1.887, 1.407, 11.448], [8.625, 1.405, 6.219], [2.199, 6.342, 12.574], [2.862, 2.906, 7.259], [1.826, 6.92, 8.611], [10.411, 3.842, 6.169], [9.865, 8.52, 11.792], [6.499, 3.457, 7.492], [7.624, 4.631, 7.536], [4.256, 3.054, 6.337], [7.015, 5.874, 6.712], [8.949, 10.359, 5.796], [4.823, 6.313, 15.396], [7.37, 8.236, 5.67], [3.785, 9.192, 12.887], [3.783, 0.12, 7.366], [4.223, 4.096, 9.937], [3.461, 9.398, 6.334], [5.551, 7.53, 14.644], [7.291, 8.768, 8.877], [8.755, 1.414, 7.862], [8.712, 5.145, 13.697], [10.136, 10.013, 11.376], [6.845, 5.884, 10.08], [6.21, 4.308, 13.799], [1.593, 9.281, 14.983], [2.096, 7.242, 5.465], [6.136, 8.044, 7.986], [7.091, 1.838, 5.732], [0.83, 2.355, 10.764], [9.135, 4.276, 7.082], [0.604, 6.722, 5.953], [6.324, 7.329, 6.523], [3.176, 3.6, 8.717], [2.166, 1.828, 12.994], [1.294, 10.284, 11.099], [5.2, 2.903, 10.339], [7.843, 4.937, 9.1], [9.776, 2.42, 5.587], [7.256, 7.537, 10.029], [1.75, 8.451, 9.354], [1.421, 3.504, 6.752], [3.222, 7.095, 7.788], [7.866, 1.917, 10.374], [3.409, 7.758, 6.31], [8.639, 8.682, 7.917], [7.156, 5.435, 13.251], [4.869, 7.239, 5.801], [5.979, 8.85, 15.515], [10.0, 7.893, 5.688], [8.78, 8.806, 6.269], [3.238, 0.889, 10.704], [7.026, 10.352, 9.124], [7.281, 5.452, 11.594], [1.911, 5.331, 11.331], [4.292, 1.772, 14.724], [3.19, 4.331, 11.187], [5.224, 0.85, 7.141], [3.758, 9.966, 8.827], [3.542, 3.357, 18.316], [5.273, 5.431, 9.76], [0.204, 5.249, 5.332], [0.657, 6.54, 7.57], [2.7, 9.625, 10.095], [5.748, 2.313, 6.62], [9.5, 10.376, 9.916], [5.894, 0.326, 17.759], [3.178, 0.744, 18.456], [7.799, 2.259, 23.663], [7.88, 10.477, 16.148], [7.431, 5.89, 18.19], [4.98, 4.049, 19.511], [4.742, 7.512, 19.487], [3.676, 5.7, 19.612], [3.336, 7.62, 18.006], [2.549, 5.763, 23.656], [10.087, 7.386, 19.503], [10.24, 2.262, 23.605], [0.789, 4.039, 17.881], [7.801, 5.757, 23.658], [2.542, 9.262, 23.66], [10.194, 7.514, 21.649], [8.945, 7.511, 23.235], [1.472, 7.657, 14.864], [6.358, 9.258, 22.135], [0.891, 2.288, 19.988], [8.946, 0.508, 23.238], [0.904, 5.751, 19.995], [7.472, 4.005, 21.846], [4.278, 7.827, 13.625], [8.376, 0.019, 18.671], [3.692, 0.51, 23.236], [4.945, 0.509, 21.651], [7.474, 0.506, 21.849], [1.954, 2.242, 17.707], [4.945, 7.508, 21.649], [3.693, 7.512, 23.232], [3.695, 4.011, 23.237], [10.052, 0.674, 19.528], [6.148, 9.202, 19.838], [3.18, 4.02, 14.147], [1.109, 5.764, 22.129], [7.108, 9.168, 17.661], [8.886, 2.486, 19.118], [6.359, 5.758, 22.134], [7.473, 7.51, 21.847], [4.945, 4.009, 21.652], [10.196, 0.51, 21.65], [0.568, 9.284, 19.92], [10.242, 5.763, 23.603], [2.228, 5.883, 18.203], [6.531, 2.189, 15.995], [0.716, 0.557, 17.964], [2.223, 7.514, 21.841], [2.224, 0.513, 21.844], [3.574, 9.23, 19.834], [6.358, 2.256, 22.136], [7.723, 1.705, 17.512], [1.106, 9.263, 22.13], [5.801, 2.19, 19.979], [4.853, 0.373, 19.508], [10.237, 9.263, 23.605], [1.109, 2.262, 22.132], [2.548, 2.262, 23.661], [0.111, 9.93, 14.865], [8.535, 7.818, 18.299], [6.056, 7.385, 17.872], [6.827, 6.97, 13.776], [4.984, 9.258, 23.603], [8.946, 4.007, 23.233], [4.99, 2.258, 23.609], [4.991, 5.762, 23.609], [7.794, 9.259, 23.668], [2.224, 4.012, 21.846], [6.182, 5.817, 20.006], [10.173, 3.977, 19.542], [10.195, 4.008, 21.647], [2.156, 9.338, 18.28], [7.334, 0.854, 13.645], [5.114, 3.968, 15.807], [10.332, 6.849, 13.187], [2.45, 9.692, 13.637], [0.37, 4.961, 11.672], [5.677, 1.004, 11.144], [5.949, 0.482, 14.962], [0.881, 7.484, 18.034], [9.667, 4.152, 15.42], [2.717, 5.992, 14.639], [9.741, 0.632, 12.459], [6.306, 4.159, 18.001], [0.689, 5.218, 14.864], [9.431, 3.156, 11.733], [1.956, 2.264, 15.719], [2.393, 9.646, 16.319], [8.386, 5.197, 16.586], [2.853, 5.253, 16.498], [8.925, 5.584, 19.507], [9.271, 2.227, 16.358], [9.726, 2.713, 13.965], [9.212, 0.858, 14.567]]}, "structure_after_r2SCAN": {"cell_angstrom": [10.5, 10.5, 29.0], "elements": "Si Si O O O O Si Si O Si Si Si O O Si O O O O O Si Si Si O Si Si O O Si Si O Si O O O O O Si Si O O O O O O O O O O O Si O Si O O O Si O O O Si O O O O O O O O Si Si O O O O O Hf Hf Hf O O O Hf O O O O O Hf O Hf O Hf O O O O Hf O O Hf O Hf Hf Hf O O Hf Hf O Hf O O O O O Hf O O O O O Hf Hf Hf O Hf O Hf O O O O O O Hf O O O O O Hf O Hf O Pr Pr O O Pr Zr O Zr Zr O O O Pr O O O O O O O Zr", "tags": "1110111010001000001010101001111100010000111001100100101001011110011001011121111112121222212121211222122211121122221211122121211222111122222211211111111111111111111111", "positions_angstrom": [[2.761, 2.215, 14.266], [8.408, 0.812, 9.297], [1.939, 5.896, 9.792], [2.651, 1.291, 7.328], [3.571, 8.702, 11.163], [4.987, 10.038, 12.983], [1.971, 1.323, 11.371], [8.625, 1.405, 6.219], [2.186, 6.194, 12.536], [2.862, 2.906, 7.259], [1.826, 6.92, 8.611], [10.411, 3.842, 6.169], [10.009, 8.399, 11.706], [6.499, 3.457, 7.492], [7.624, 4.631, 7.536], [4.256, 3.054, 6.337], [7.015, 5.874, 6.712], [8.949, 10.359, 5.796], [4.759, 6.06, 15.238], [7.37, 8.236, 5.67], [3.791, 8.98, 12.739], [3.783, 0.12, 7.366], [4.282, 4.061, 9.9], [3.461, 9.398, 6.334], [5.505, 7.278, 14.514], [7.291, 8.768, 8.877], [8.755, 1.414, 7.862], [8.764, 4.934, 13.634], [10.214, 9.892, 11.266], [6.862, 5.882, 10.064], [6.256, 4.068, 13.549], [1.558, 9.052, 14.798], [2.096, 7.242, 5.465], [6.136, 8.044, 7.986], [7.091, 1.838, 5.732], [0.962, 2.29, 10.648], [9.135, 4.276, 7.082], [0.604, 6.722, 5.953], [6.324, 7.329, 6.523], [3.176, 3.6, 8.717], [2.011, 1.63, 12.968], [1.358, 10.238, 10.948], [5.28, 2.876, 10.231], [7.843, 4.937, 9.1], [9.776, 2.42, 5.587], [7.264, 7.54, 10.026], [1.699, 8.435, 9.286], [1.421, 3.504, 6.752], [3.222, 7.095, 7.788], [7.957, 1.866, 10.395], [3.409, 7.758, 6.31], [8.639, 8.682, 7.917], [7.232, 5.246, 13.166], [4.869, 7.239, 5.801], [5.893, 8.598, 15.396], [10.0, 7.893, 5.688], [8.78, 8.806, 6.269], [3.398, 0.805, 10.836], [7.026, 10.352, 9.124], [7.372, 5.432, 11.542], [1.95, 5.224, 11.254], [4.211, 1.539, 14.618], [3.245, 4.252, 11.158], [5.224, 0.85, 7.141], [3.758, 9.966, 8.827], [3.134, 3.173, 18.39], [5.289, 5.435, 9.766], [0.204, 5.249, 5.332], [0.657, 6.54, 7.57], [2.716, 9.522, 10.039], [5.748, 2.313, 6.62], [9.523, 10.292, 9.843], [5.8, 0.001, 17.516], [3.093, 0.486, 18.22], [7.661, 1.941, 23.423], [7.815, 10.183, 15.921], [7.281, 5.587, 17.996], [4.791, 3.772, 19.298], [4.629, 7.228, 19.255], [3.559, 5.464, 19.486], [3.218, 7.285, 17.788], [2.411, 5.445, 23.417], [9.978, 7.062, 19.248], [10.103, 1.944, 23.366], [0.49, 3.75, 17.545], [7.663, 5.439, 23.418], [2.404, 8.944, 23.42], [10.056, 7.196, 21.409], [8.808, 7.193, 22.996], [1.416, 7.435, 14.734], [6.221, 8.94, 21.896], [0.74, 1.992, 19.714], [8.808, 0.19, 22.998], [0.766, 5.397, 19.754], [7.334, 3.687, 21.606], [4.317, 7.61, 13.439], [8.272, -0.329, 18.466], [3.555, 0.192, 22.996], [4.807, 0.191, 21.411], [7.336, 0.188, 21.61], [1.776, 1.917, 17.588], [4.807, 7.19, 21.409], [3.555, 7.194, 22.993], [3.557, 3.693, 22.998], [9.924, 0.332, 19.312], [6.032, 8.904, 19.64], [3.14, 3.781, 14.015], [0.971, 5.446, 21.89], [7.023, 8.85, 17.409], [8.721, 2.158, 18.962], [6.221, 5.44, 21.895], [7.335, 7.192, 21.608], [4.807, 3.691, 21.413], [10.058, 0.192, 21.41], [0.449, 8.95, 19.704], [10.104, 5.445, 23.363], [2.156, 5.52, 18.031], [6.485, 1.92, 15.844], [0.605, 0.188, 17.771], [2.085, 7.196, 21.602], [2.086, 0.195, 21.604], [3.462, 8.944, 19.58], [6.22, 1.938, 21.896], [7.651, 1.372, 17.324], [0.968, 8.945, 21.891], [5.658, 1.903, 19.719], [4.759, 0.077, 19.26], [10.099, 8.945, 23.365], [0.972, 1.944, 21.893], [2.41, 1.944, 23.422], [0.083, 9.708, 14.71], [8.439, 7.48, 18.032], [5.943, 7.1, 17.66], [6.863, 6.735, 13.787], [4.846, 8.94, 23.363], [8.808, 3.689, 22.993], [4.852, 1.94, 23.37], [4.854, 5.444, 23.369], [7.656, 8.941, 23.428], [2.086, 3.694, 21.606], [6.064, 5.508, 19.79], [9.986, 3.675, 19.296], [10.058, 3.69, 21.408], [2.053, 9.015, 18.053], [7.271, 0.707, 13.484], [5.121, 3.718, 15.486], [10.336, 6.628, 13.065], [2.436, 9.457, 13.474], [0.394, 4.861, 11.546], [5.797, 1.034, 11.234], [5.895, 0.223, 14.816], [0.784, 7.141, 17.808], [9.77, 3.855, 15.459], [2.659, 5.745, 14.555], [9.786, 0.507, 12.347], [6.001, 3.978, 17.728], [0.71, 5.0, 14.797], [9.565, 2.998, 11.705], [1.847, 2.047, 15.61], [2.374, 9.398, 16.135], [8.306, 4.778, 16.494], [2.893, 4.888, 16.387], [8.769, 5.287, 19.327], [9.244, 1.858, 16.258], [9.729, 2.51, 13.94], [9.179, 0.63, 14.412]]}, "notes_on_the_results": {"known_limit": "Where our DFT code holds a lanthanide's 4f shell in the core, it uses pslibrary's PAW files with an added f projector. That projector was set by agreement with VASP, so a repeat in VASP isn't wholly independent. "}, "run_times": ["melt and quench of 2 cells with the learned potential PET-MAD, 64 runs (166 atoms): 2,256 to 5,454 s each on 4 vCPUs (AMD EPYC, Intel Xeon).", "r²SCAN relaxation in our DFT code, 128 runs (166 atoms): 138 to 1,035 s each on 16 vCPUs (AMD EPYC, Intel Xeon).", "HSE06 single point in our DFT code, 4 runs (166 atoms): 427 to 1,024 s each on 16 vCPUs (AMD EPYC, Intel Xeon)."]}